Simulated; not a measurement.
{"formula": "Na2ZrSeS2", "space_group": "C2/m", "property": "refractive index and optical absorption", "method": {"name": "r²SCAN by independent particles, moved to HSE06's gap, without excitons, local fields, phonons or spin–orbit coupling", "program": "dft", "known_error": "In our tests on 54 crystals with direct gaps over 1.2 eV, it missed the refractive index measured below the gap by 3% on average, while Abbe numbers were about a quarter too high, and absorption near the edge was often only half the measured."}, "notes": ["The onsets share the error of HSE06's gap. In our tests on 150 semiconductors to which it gave 1 to 4 eV, HSE06 missed the measured gap by 0.3 eV on average, and was up to about 1 eV too narrow in ionic ones.", "Coordinates of k are in the reciprocal axes of the conventional cell.", "The remaining notes are on the crystal's structure and ground state.", "The gap in r²SCAN is typically 20 to 30% too narrow, by our tests."], "caution": "Some of these results are doubtful; see the notes after them.", "values": {"refractive_index_at_long_wavelengths": 2.44, "electronic_permittivity": 5.97, "refractive_index_at_589_nm": 2.69, "refractive_index_at_589_nm_by_polarisation": {"at 7° from c": 2.53, "nearly perpendicular to the bc plane": 2.76, "along b": 2.76}, "birefringence_at_long_wavelengths": 0.155, "birefringence_at_589_nm": 0.238, "abbe_number": null, "onset_of_direct_absorption_at_1_per_μm_eV": 2.92, "onset_above_band_gap_eV": 0.39, "onset_of_direct_absorption_at_10_per_μm_eV": 2.99, "direct_absorption_at_589_nm_per_μm": 0, "efficiency_of_an_ideal_solar_cell_0.5_μm_thick_by_direct_absorption_percent": 5.2}, "structure": {"cell": {"a": 6.728, "b": 11.809, "c": 7.077, "beta": 109.12}, "sites": [["Na", "2a", 0, 0, 0], ["Na", "2d", 0, 0.5, 0.5], ["Na", "4g", 0, 0.3357, 0], ["Zr", "4h", 0, 0.1744, 0.5], ["Se", "4i", 0.221, 0, 0.7291], ["S", "8j", 0.2435, 0.1814, 0.2816]], "relaxed_in": "r²SCAN", "starting_structure": "a calculated one from the Open Quantum Materials Database"}, "ground_state": {"method": "r²SCAN", "program": "dft", "energy_above_hull_meV_per_atom": 5, "magnetic_order": "none"}, "notes_on_the_results": {"notes": ["Every transition is moved up by 0.54 eV, which makes the least direct gap 2.77 eV, as in HSE06. The band gap in HSE06 is 2.53 eV, and without phonons nothing is absorbed between the two.", "The transition across r²SCAN's least direct gap, at the zone-boundary point k = (0.5, 0.5, −0.5), is forbidden or nearly so: its Kane energy 2|p|²/m is under 0.01 eV. The first transition at that point whose mean Kane energy is 1 eV or more lies 0.76 eV higher.", "The polarisations' onsets lie close together: their spread, from where one reaches 1 per μm to where all do, is 0.06 eV.", "Up to 10 eV, the mean ε₂, smoothed by 0.1 eV, has peaks of 8.6 at 3.8 eV, 8.3 at 5.8 eV and 5.0 at 8.6 eV.", "The mean index rises by 0.2698 from 656 to 486 nm, for an Abbe number of 6.3, which doesn't count, since with phonons the crystal would absorb some of that light across its indirect gap.", "Sunlight (AM1.5G) offers 5.9 mA/cm² above the band gap of 2.53 eV, of which a film 500 nm thick on a mirror, with no reflection at its front, absorbs 2.5 by direct transitions. With only the radiative loss of a perfect absorber with that gap, a film's efficiency would be 5.2%.", "Spin–orbit coupling, which is left out, narrows the band gap by 0.06 eV, and may move the onsets by as much."]}, "run_times": {"this_property": ["HSE06 single point with band energies (12 atoms, 36 k-points, bands at 5 k-points): 13 s on 16 vCPUs (Intel Xeon).", "r²SCAN single point with independent-particle optics (12 atoms, 80 k-points, 119 bands, k·p interpolation between the k-points): 40 s on 4 vCPUs (AMD EPYC).", "r²SCAN single point with independent-particle optics (12 atoms, 80 k-points, 1 k-point for the optics, 31 empty bands): 13 s on 4 vCPUs (AMD EPYC).", "Together these used 7.0 vCPU-minutes."]}}